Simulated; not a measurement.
{"formula": "Ga4SbAs3", "space_group": "P-43m", "property": "Raman spectrum", "method": {"name": "harmonic modes at Γ, from force constants by displacements in r²SCAN+rVV10, and Born charges and Raman tensors by perturbation theory in r²SCAN, with Placzek's formula for a powder's areas at 532 nm and 300 K, off resonance", "program": "The DFT code, with our own scripts for the modes, their symmetries and their areas", "known_error": "In our tests on 40 insulators, half of 110 measured Raman lines were met within 1.4%, and nine in ten within 7%."}, "notes": ["Strongest means of largest area. Widths aren't calculated, and a narrow line may stand taller.", "Only a few kinds of bond are examined in naming a mode's motion, so it may also stretch others.", "The values leave out spin–orbit coupling.", "The remaining notes are on the crystal's structure and ground state.", "With spin–orbit coupling a gap in r²SCAN+rVV10 is usually too narrow, so it needn't be nearer the real one than the gap without."], "caution": "Some of these results are doubtful; see the notes after them.", "structure": {"cell": {"a": 5.764}, "sites": [["Ga", "4e", 0.2584, 0.2584, 0.2584], ["Sb", "1a", 0, 0, 0], ["As", "3c", 0, 0.5, 0.5]], "relaxed_in": "r²SCAN+rVV10", "starting_structure": "an ordered model of a disordered alloy, made by putting other elements into a structure from the Materials Project or the Crystallography Open Database and relaxing it with the learned potential PET-OMat"}, "values": {"lines_allowed_by_symmetry": 6, "strongest_line_cm-1": null, "strongest_line_percent_of_area": null, "strongest_line_efficiency_1e-9_per_cm_per_sr": null, "total_efficiency_1e-9_per_cm_per_sr": null, "lines": [{"frequency_cm-1": 71, "symmetry": "T2", "area_percent_of_strongest": null, "kinetic_energy_and_motion": "Ga 49%, Sb 31%, As 20%"}, {"frequency_cm-1": 206, "symmetry": "T2", "area_percent_of_strongest": null, "kinetic_energy_and_motion": "As 68%, Sb 27%"}, {"frequency_cm-1": 224, "symmetry": "E", "area_percent_of_strongest": null, "kinetic_energy_and_motion": "Ga 100%; stretches Ga–As"}, {"frequency_cm-1": 238, "symmetry": "T2", "area_percent_of_strongest": null, "kinetic_energy_and_motion": "Ga 49%, As 34%, Sb 17%; stretches Ga–As and Ga–Sb"}, {"frequency_cm-1": 240, "symmetry": "A1", "area_percent_of_strongest": null, "kinetic_energy_and_motion": "Ga 100%; stretches Ga–Sb"}, {"frequency_cm-1": 256, "symmetry": "T2", "area_percent_of_strongest": null, "kinetic_energy_and_motion": "Ga 53%, As 42%; stretches Ga–As"}], "optical_modes_by_where_symmetry_allows_them": {"Raman": "A1 + E", "Raman and infrared": "4T2", "neither Raman nor infrared": "2T1"}, "mean_electronic_permittivity": 12.97}, "ground_state": {"method": "r²SCAN+rVV10", "program": "dft", "energy_above_hull_meV_per_atom": 29, "magnetic_order": "none"}, "notes_on_the_results": {"notes": ["In r²SCAN+rVV10 the least direct gap is only 0.46 eV, under our limit of 0.7 eV, below which a response of third order depends strongly on the gap, and may not be converged. So the lines' areas are unsettled, and nothing that rests on them counts as a value.", "By the unsettled areas, the line of largest area, at 256 cm⁻¹ and of symmetry T2, has an efficiency of 21908 × 10⁻⁹ per cm and steradian, and 56% of the area of all the transverse lines. Together, they have 39066 × 10⁻⁹ per cm and steradian.", "With a least direct gap of only 0.46 eV in r²SCAN+rVV10, the Raman strengths are rough, and in our test a gap of 1.2 eV gave ZnO the wrong strongest line. They grow fast as a gap narrows, so any error in the gap shows in them, and a laser of 2.33 eV that is near the real gap, or above it, gives other strengths, by resonance.", "Polar modes are given at their transverse frequencies, with only the Raman area that is scattered within about 15 cm⁻¹ of those. Their longitudinal and oblique waves scatter at other frequencies, up to 273 cm⁻¹, and are left out of the lines, the total and the shares.", "A separate calculation of its harmonic spectrum, by frozen waves, found no imaginary mode at its own wavevectors.", "The remaining notes are on the crystal's structure and ground state.", "In r²SCAN+rVV10, a gap as narrow as this crystal's is often half the real one, or less."]}, "run_times": {"this_property": ["r²SCAN+rVV10 finite-difference Γ-point phonons with their ground state (8 atoms, 256 k-points): 35 s on 16 vCPUs (AMD EPYC).", "r²SCAN DFPT permittivity and Born charges with their ground state (8 atoms, 256 k-points, further k-points of its own for the field's response): 22 s on 16 vCPUs (AMD EPYC).", "r²SCAN DFPT Raman tensors and χ⁽²⁾ with their ground state (8 atoms, 4×4×4 k-mesh, 9×9×9 k-mesh for the density and further k-points of its own for the field's response): 3.3 min on 16 vCPUs (AMD EPYC).", "Together these used 68 vCPU-minutes."]}}